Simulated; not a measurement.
{"formula": "KNaSmNbO5", "space_group": "P4/nmm", "property": "elastic stiffness", "method": {"name": "r²SCAN, from the stresses under strains of about 1% with the atoms relaxed, at 0 K", "program": "our DFT code", "known_error": "In our tests of r²SCAN on semiconductors and insulators without moments, the bulk modulus was typically 6% from the measured one (167 crystals), and the shear modulus 4%, mostly too high (57)."}, "notes": ["The constants are the independent ones, in Voigt's notation, with x along a and y in the plane of a and b.", "The first three moduli are a polycrystal's, as Hill's means of Reuss's and Voigt's bounds, and they give the sound speeds and the Debye temperature. The hydrostatic bulk modulus is a single crystal's, in the limit of zero pressure. The minimum conductivity is Cahill's estimate of what vibrations alone would carry in the same solid fully disordered, at high temperature, and isn't the crystal's.", "An elastically stable crystal can still have unstable vibrations.", "With 4f held in the core, any softening from those electrons' order or their response to a strain is left out. In our tests on 19 such crystals of trivalent lanthanides, eight of them elements, the bulk modulus was typically 4% from the measured one.", "The remaining notes are on the crystal's structure and ground state.", "Sm is calculated as trivalent, with its 4f electrons held in the core, so their moment and levels are left out. Its PAW file is pslibrary's, regenerated with an added f projector that was set by agreement with VASP.", "Sm's empty 4f level may really lie below the conduction band, and narrow the gap.", "The gap in r²SCAN is usually too narrow, unless a real 4f level lies inside it."], "values": {"bulk_modulus_GPa": 85.7, "shear_modulus_GPa": 41.8, "young_modulus_GPa": 108, "poisson_ratio": 0.29, "elastically_stable": true, "elastic_constants_GPa": {"C11": 199, "C12": 39.8, "C13": 48.8, "C33": 118, "C44": 32.3, "C66": 32.5}, "density_g_per_cm3": 4.81, "hydrostatic_bulk_modulus_GPa": 83.6, "bulk_modulus_bounds_GPa": [83.6, 87.7], "shear_modulus_bounds_GPa": [39.1, 44.6], "universal_anisotropy_index": 0.75, "bulk_over_shear_modulus": 2.05, "young_moduli_along_x_y_z_GPa": [176, 176, 97.6], "linear_compressibilities_along_x_y_z_per_TPa": [2.96, 2.96, 6.05], "longitudinal_sound_speed_km_per_s": 5.42, "transverse_sound_speed_km_per_s": 2.95, "mean_sound_speed_km_per_s": 3.29, "debye_temperature_K": 399, "minimum_lattice_thermal_conductivity_W_per_m_K": 1.0}, "structure": {"origin_choice": 2, "cell": {"a": 5.685, "c": 8.23}, "sites": [["K", "2a", 0.75, 0.25, 0], ["Na", "2c", 0.25, 0.25, 0.2413], ["Sm", "2b", 0.75, 0.25, 0.5], ["Nb", "2c", 0.25, 0.25, 0.7414], ["O", "2c", 0.25, 0.25, 0.9651], ["O", "8j", 0.0186, 0.0186, 0.6692]], "relaxed_in": "r²SCAN", "starting_structure": "a calculated one from the Materials Project"}, "ground_state": {"method": "r²SCAN", "program": "our DFT code", "energy_above_hull_meV_per_atom": 0, "magnetic_order_without_4f_moments": "none"}, "run_times": {"this_property": ["Our DFT code, r²SCAN relaxation in a fixed cell for the elastic constants, 4 runs (18 atoms, 64 k-points): from 15 s (5 steps) to 21 s (6 steps) on 16 vCPUs (AMD EPYC), summing to 71 s.", "Our DFT code, r²SCAN relaxation in a fixed cell for the elastic constants (18 atoms, 64 k-points, 2 steps): 18 s on 4 vCPUs (AMD EPYC).", "Together these used 20 vCPU-minutes."]}}